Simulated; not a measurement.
{"formula": "Y3C2Sb", "space_group": "P6_3/mmc", "property": "relaxed structure and formation energy", "method": {"name": "r²SCAN", "program": "dft", "known_error": "On alloys and other crystals with few anions or none in our tests, it missed measured formation enthalpies by 0.05 eV per atom and volumes by 1.5% on average. Its competing phases and elements may have used any of our builds. Put on one zero, their energies agreed within 0.13 meV per atom in nine of ten, but about one magnetic run in fifty ended in another state."}, "notes": ["A learned potential took the relaxation's first steps, and DFT finished it. No distortion of lower symmetry was looked for, except any that an order of spins or orbitals brings, so the crystal may be unstable against one.", "The values with spin–orbit coupling rest on a further run, with no atom moved and the spins started along c. All the others leave it out.", "The hull is built from a list of measured and predicted phases of these elements, in the same method. Most of those were relaxed by a learned potential and then loosely by DFT, which in a few left the potential's cell as it was.", "In our tests the cohesive energies of 22 transition metals missed by 0.4 eV per atom on average, and a compound carries its elements' errors in proportion.", "The states at the Fermi level are averaged over about 0.1 eV.", "A label such as Y1 counts that element's sites, in the structure's order.", "The formation energy is relative to hcp Y (ferromagnetic in r²SCAN, unlike the real metal; the moments lower that metal by about 40 meV per Y atom), graphite and rhombohedral Sb.", "Our list of phases has no other structure of this formula, so none was compared."], "caution": "Some of these results are doubtful; see the notes after them.", "structure": {"cell": {"a": 3.618, "c": 21.595}, "sites": [["Y", "2a", 0, 0, 0], ["Y", "4f", "1/3", "2/3", 0.1292], ["C", "4f", "1/3", "2/3", 0.5729], ["Sb", "2b", 0, 0, 0.25]], "relaxed_in": "r²SCAN", "before_relaxation": {"source": "a calculated one from the Open Quantum Materials Database", "space_group": "P6_3/mmc", "cell": {"a": 3.616, "c": 21.667}, "sites": [["Y", "2a", 0, 0, 0], ["Y", "4f", "1/3", "2/3", 0.1291], ["C", "4f", "1/3", "2/3", 0.5726], ["Sb", "2b", 0, 0, 0.25]]}}, "values": {"formation_energy_eV_per_atom": -0.602, "energy_above_hull_meV_per_atom": 178, "cohesive_energy_eV_per_atom": 5.62, "band_gap_eV": 0.0, "states_at_fermi_level_per_eV_per_atom": 0.54, "unenhanced_sommerfeld_coefficient_mJ_per_K2_per_mol_of_atoms": 1.26, "density_g_per_cm3": 5.6, "volume_Å3_per_atom": 20.4, "magnetic_order": "ferromagnetic", "kind_of_order_is_decided_in_this_method": false, "net_moment_μB_per_formula_unit": 0.41, "formation_energy_with_spin_orbit_eV_per_atom": -0.603, "band_gap_with_spin_orbit_eV": 0.0, "states_at_fermi_level_with_spin_orbit_per_eV_per_atom": 0.54, "dimensions_of_bonding": 3, "is_polar": false, "nearest_neighbours_Å": {"Y–C": 2.42, "Y–Sb": 3.34}, "neighbours": {"Y1": "6 C at 2.62 Å and 12 Y (6 at 3.48 and 6 at 3.62 Å) [YC₆ octahedron]", "Y2": "3 C at 2.42 Å, 3 Sb at 3.34 Å and 9 Y (3 at 3.48 and 6 at 3.62 Å)", "C": "6 Y (3 at 2.42 and 3 at 2.62 Å) [CY₆ octahedron, angles 88 to 97°]", "Sb": "6 Y at 3.34 Å"}, "shortest_distances_of_other_pairs_Å": {"Sb–Sb": 3.62}, "lowest_mixture_of_other_formulas": [{"formula": "Y3C4", "space_group": "P4/mnc", "share_of_atoms": 0.467, "formation_energy_eV_per_atom": -0.475, "structure_is_from": "the Materials Project"}, {"formula": "Y3CSb", "space_group": "Cmcm", "share_of_atoms": 0.333, "formation_energy_eV_per_atom": -0.834, "structure_is_from": "OQMD"}, {"formula": "YSb", "space_group": "Fm-3m", "share_of_atoms": 0.2, "formation_energy_eV_per_atom": -1.399, "structure_is_from": "the Materials Project"}], "energy_above_that_mixture_meV_per_atom": 178}, "notes_on_the_results": {"notes": ["Through its 6 C, Y1 shares edges with 12 Y, and corners with 6 Y (Y–C–Y 173°). Through its 3 C, Y2 shares edges with 3 Y, and corners with 9 Y (Y–C–Y 97 to 173°). That count leaves out Sb.", "The magnetic order is undecided, since a rougher run with opposed spins, which are slight within the atomic spheres, ended near or below parallel spins and wasn't followed up. DFT often gives a metal weak moments that the real one lacks, so this one's may not be real."]}, "run_times": {"relaxation_and_ground_state": ["The learned potential PET-MAD, first guess at the structure, which DFT may not use (12 atoms): 10 s on 4 vCPUs (AMD EPYC).", "r²SCAN single point, 12 runs (12 atoms): from 9 s (200 k-points, light settings) to 34 s (200 k-points, spin-polarised, light settings) on 4 vCPUs (Intel Xeon), summing to 3.4 min.", "r²SCAN single point, 6 runs (spin-polarised): from 13 s (12 atoms, 588 k-points) to 2.4 min (24 atoms, 100 k-points, light settings) on 16 vCPUs (Intel Xeon), summing to 5.7 min.", "r²SCAN relaxation, 2 runs (12 atoms, spin-polarised, 5 steps): 18 s (200 k-points) and 27 s (588 k-points) on 16 vCPUs (Intel Xeon).", "r²SCAN single point with band energies (12 atoms, 588 k-points, bands at 88 k-points, spin-polarised): 21 s on 16 vCPUs (Intel Xeon).", "r²SCAN single point with density of states (12 atoms, 128 k-points, 1,024-point k-mesh for the density of states, spin-polarised): 7 s on 16 vCPUs (AMD EPYC).", "r²SCAN+SOC single point with density of states (12 atoms, 128 k-points, 1,024-point k-mesh for the density of states): 31 s on 16 vCPUs (Intel Xeon).", "Together these used 2.2 vCPU-hours."]}}